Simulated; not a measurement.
{"formula": "C18H17NO4", "space_group": "P2_1", "property": "band gap", "method": {"name": "HSE06, without phonons or spin–orbit coupling, but for the values that name the coupling", "program": "dft", "known_error": ""}, "notes": ["Coordinates of k are in the reciprocal axes of the conventional cell."], "values": {"band_gap_eV": 3.24, "gap_type": "indirect", "valence_top_at": "zone-boundary point k = (0.5, 0, 0)", "conduction_bottom_at": "Γ", "least_direct_gap_eV": 3.41, "least_direct_gap_at": "zone-boundary point k = (0.5, 0, 0)", "band_gap_with_spin_orbit_eV": 3.24}, "structure": {"cell": {"a": 5.33, "b": 12.616, "c": 10.821, "beta": 92.23}, "sites": [["C", "2a", -0.0088, 0, 0.189], ["C", "2a", 0.0426, 0.5913, 0.9], ["C", "2a", 0.0418, 0.8233, 0.3434], ["C", "2a", 0.0398, 0.0686, 0.9652], ["C", "2a", 0.0576, 0.2411, 0.2409], ["C", "2a", 0.1245, 0.9566, 0.9411], ["C", "2a", 0.1585, 0.6065, 0.1286], ["C", "2a", 0.1693, 0.3339, 0.7354], ["C", "2a", 0.1693, 0.3917, 0.3702], ["C", "2a", 0.1943, 0.4221, 0.8115], ["C", "2a", 0.2031, 0.9885, 0.2671], ["C", "2a", 0.2274, 0.9007, 0.3445], ["C", "2a", 0.2337, 0.3241, 0.2799], ["C", "2a", 0.2755, 0.5563, 0.4993], ["C", "2a", 0.2872, 0.2058, 0.046], ["C", "2a", 0.3161, 0.479, 0.4125], ["C", "2a", 0.3664, 0.089, 0.5914], ["C", "2a", 0.4803, 0.6275, 0.496], ["H", "2a", 0.034, 0.4025, 0.0529], ["H", "2a", -0.0104, 0.3822, 0.4126], ["H", "2a", 0.0635, 0.7555, 0.4046], ["H", "2a", 0.0886, 0.6019, 0.2218], ["H", "2a", 0.1188, 0.5604, 0.5593], ["H", "2a", 0.2145, 0.688, 0.1098], ["H", "2a", 0.1962, 0.9512, 0.8482], ["H", "2a", 0.2401, 0.6147, 0.9033], ["H", "2a", 0.1895, 0.1148, 0.6256], ["H", "2a", 0.2711, 0.9312, 0.0074], ["H", "2a", 0.3156, 0.2742, 0.7381], ["H", "2a", 0.3245, 0.5562, 0.1243], ["H", "2a", 0.3592, 0.4297, 0.8728], ["H", "2a", 0.3499, 0.0482, 0.2689], ["H", "2a", 0.393, 0.8929, 0.4052], ["H", "2a", 0.4089, 0.3314, 0.2338], ["H", "2a", 0.5097, 0.6975, 0.552], ["O", "2a", 0.1311, 0.7174, 0.7042], ["O", "2a", 0.2615, 0.1362, 0.9532], ["O", "2a", 0.4443, 0.2749, 0.0477], ["O", "2a", 0.4612, 0.9992, 0.6429], ["N", "2a", 0.1103, 0.1835, 0.1337]], "relaxed_in": "r²SCAN+rVV10", "starting_structure": "a measured one from the Crystallography Open Database"}, "ground_state": {"method": "r²SCAN+rVV10", "program": "dft", "energy_above_hull_meV_per_atom": 203, "band_gap_eV": 2.55, "magnetic_order": "none"}, "notes_on_the_results": {"notes": ["Spin–orbit coupling doesn't change the gap in r²SCAN on this structure, and so is taken not to change HSE06's.", "The remaining notes are on the crystal's structure and ground state.", "Its volume ends 8% smaller than in the measured structure from which it began. The calculation leaves out thermal and zero-point expansion."]}, "run_times": {"this_property": ["HSE06 single point with band energies (80 atoms, 20 k-points, bands at 6 k-points): 1.7 min on 32 vCPUs (Intel Xeon).", "r²SCAN single point, 2 runs (80 atoms): 23 s (20 k-points) and 46 s (63 k-points) on 16 vCPUs (Intel Xeon).", "r²SCAN single point with band energies, 2 runs (80 atoms, 20 k-points): 42 s (bands at 16 k-points) and 60 s (bands at 47 k-points) on 16 vCPUs (Intel Xeon).", "r²SCAN+SOC single point with band energies (80 atoms, 20 k-points, with a search for the band edges over many further k-points): 6.2 min on 16 vCPUs (Intel Xeon).", "Together these used 3.3 vCPU-hours.", "Of these, the runs added for a study of the band edges with spin–orbit coupling (methods run: r²SCAN, r²SCAN+SOC) used 2.4 vCPU-hours.", "A calculation may also rest on runs that weren't added for it."]}}